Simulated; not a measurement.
{"formula": "Ta4C3N", "space_group": "Pm-3m", "property": "core-level shift in X-ray photoemission", "of": {"line": "Ta 4f", "reference": "tantalum, in space group 229"}, "method": {"name": "r²SCAN without spin–orbit coupling, with a core electron lifted to the Fermi level on one atom in a supercell of 32 atoms, and the valence electrons relaxed (ΔSCF). Our own script subtracts the reference crystal's result", "program": "VASP 6.6.1", "known_error": "In our tests on 43 lines of metals it missed the measured shifts by 0.3 eV on average, and Pd's and Pt's in intermetallics were about 0.6 too high."}, "notes": ["The sites of Ta are numbered as the structure lists them, and a value without a site is the mean over its atoms.", "A positive shift is a higher binding energy than the reference's. The initial-state part is from the level's depth in the ground state, and the screening part is positive where the hole is screened less well than in the reference. Satellites, vibrations and surfaces are left out.", "The level's depth is from the crystal's own cell, and the screening part from two runs of the supercell with the same settings, with the hole and without. There the hole's atom is a species of its own, and the others may have softer PAW files.", "The reference was calculated at its measured structure."], "values": {"binding_energy_from_the_fermi_level_eV": 23.69, "binding_energy_shift_eV": 2.09, "initial_state_part_eV": 2.07, "screening_part_eV": 0.02, "binding_energy_from_the_fermi_level_by_site_eV": {"Ta1": 23.64, "Ta2": 23.71}, "binding_energy_shift_by_site_eV": {"Ta1": 2.04, "Ta2": 2.11}, "initial_state_part_by_site_eV": {"Ta1": 1.9, "Ta2": 2.13}, "screening_part_by_site_eV": {"Ta1": 0.15, "Ta2": -0.02}, "counted_from": "the Fermi level", "reference_counted_from": "the Fermi level"}, "structure": {"cell": {"a": 4.445}, "sites": [["Ta", "1a", 0, 0, 0], ["Ta", "3c", 0, 0.5, 0.5], ["C", "3d", 0.5, 0, 0], ["N", "1b", 0.5, 0.5, 0.5]], "relaxed_in": "r²SCAN", "starting_structure": "an ordered model of a disordered alloy, made by putting other elements into a structure from the Materials Project or the Crystallography Open Database and relaxing it with the learned potential PET-OMat"}, "ground_state": {"method": "r²SCAN", "program": "our DFT code", "energy_above_hull_meV_per_atom": 81, "magnetic_order": "none"}, "run_times": {"this_property": ["VASP, r²SCAN ground state with its core levels, 2 runs: 19 s (1 atom, 23×23×23 k-mesh) and 34 s (8 atoms, 11×11×11 k-mesh) on 16 vCPUs (AMD EPYC).", "VASP, r²SCAN ΔSCF core-level binding energy from a ground state and a core-hole run, 3 runs (4×4×4 k-mesh): from 2.8 min (32 atoms) to 5.0 min (27 atoms) on 16 vCPUs, summing to 11 min.", "Together these used 3.2 vCPU-hours.", "Its runs, timed or not, include those on its reference."]}}